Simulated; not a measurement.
{"formula": "Rb2ZrF6", "space_group": "P-3m1", "property": "the electronic and static permittivities, Born charges and optical vibrations at Γ", "method": {"name": "the dielectric response, starting from the crystal as relaxed in r²SCAN+D3", "program": "our DFT code", "run_in": "r²SCAN+D3", "as_run": ["Our DFT code calculated the response to a field and the vibrations at Γ by perturbation theory in r²SCAN+D3, for the relaxed crystal."], "by_quantity": ["birefringence: r²SCAN+D3, of the electrons alone, at long wavelengths; in size", "refractive index: r²SCAN+D3, of the electrons alone, at long wavelengths"], "in_general": "Perturbation theory gives the electronic permittivity and, except in most magnets, the Born charges. Where it can't take the ground state's functional, another stands in. Harmonic vibrations give the ions' part. Against measurements, r²SCAN's electronic permittivity was typically 5% off (HSE06's 2%), at worst 31% high or 66% low, and the top frequency 3%. Across 120 crystals, r²SCAN's static permittivity was typically 4% off below 20, and 21% above. Our DFT code gives the electrons' response and force constants. A repeat uses VASP. Our own scripts take slopes where runs give only forces or Berry phases, impose symmetry and sum rules, find the modes, and apply Gonze and Lee's formulas."}, "notes": ["Our DFT code calculated the response to a field and the vibrations at Γ by perturbation theory in r²SCAN+D3, for the relaxed crystal."], "structure": {"cell": {"a": 6.087, "c": 4.728}, "sites": [["Rb", "2d", "1/3", "2/3", 0.2994], ["Zr", "1a", 0, 0, 0], ["F", "6i", 0.1601, 0.8399, 0.7677]], "relaxed_in": "r²SCAN+D3", "starting_structure": "a measured one from the Crystallography Open Database"}, "values": {"electronic_permittivity": 2.18, "static_permittivity": 7.4, "refractive_index": 1.476, "birefringence": 0.019, "lowest_optical_vibration_at_Γ_in_cm⁻¹": 50, "highest_vibration_at_Γ_without_the_longitudinal_shift_in_cm⁻¹": 581, "highest_vibration_at_Γ_with_the_longitudinal_shift_in_cm⁻¹": 587}, "notes_on_the_results": {"notes": ["Electronic permittivity ε∞, with the ions held: 2.20 in the plane of a and b and 2.14 along c, with a mean of 2.18. Well below the gap and above the vibrations, the mean gives a refractive index of 1.476, and the birefringence is 0.019, with the lower index for a field along c.", "Born charges in e, as means over directions: Rb +1.28, Zr +4.36, F −1.15 (principal values −1.85, −0.82 and −0.78).", "Static permittivity, with the ions free and the cell held: 7.47 in the plane of a and b and 7.39 along c, with a mean of 7.44. Of the 5.26 that the ions add to the mean, 2.61 comes from the vibration at 96 cm⁻¹ (kinetic energy 53% Rb, 35% F and 12% Zr), 0.95 from that at 93 cm⁻¹ (54% Rb, 27% F and 18% Zr) and 0.58 from that at 160 cm⁻¹ (65% F and 34% Zr). The polar vibrations' mean frequency, weighted by what each adds and taken over inverse squares, is 111 cm⁻¹.", "Optical vibrations at Γ, without the longitudinal shift, in cm⁻¹: 50, 78, 80 (×2), 91 (×2), 93*, 96* (×2), 147* (×2), 153, 160*, 216* (×2), 231 (×2), 251, 467 (×2), 493*, 503* (×2), 581. Those marked * are infrared-active. The lowest one's kinetic energy is 100% F, and the highest one's 100% F. With the field that a long polar wave brings, the highest frequency in any direction is 587 cm⁻¹, and that vibration's kinetic energy is 68% F and 32% Zr."]}, "run_times": {"this_calculation": ["Our DFT code, r²SCAN+D3 DFPT Γ-point phonons, permittivity and Born charges with their ground state (9 atoms, 80 k-points): 42 s on 16 vCPUs (AMD EPYC)."]}}